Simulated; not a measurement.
{"formula": "NiFeV4O12", "space_group": "C2", "property": "magnetic ground state among collinear orders", "method": {"name": "r²SCAN+U (U = 2.4 eV on Ni, 2.5 eV on Fe and 1 eV on V)", "program": "dft", "known_error": "On oxides and halides with a U in our tests, it told rightly whether a magnet has a net moment or is an antiferromagnet in 158 of 184, missed measured ordered moments by 0.3 μB on average, and gave an order to 10 of 11 that really have none. Its competing phases and elements may have used one too. Put on one zero, their energies agreed within 0.13 meV per atom in nine of ten, but about one magnetic run in fifty ended in another state."}, "notes": ["The moments are spins alone, and a site's is that within a sphere whose radius is about 0.4 of its atom's shortest bond.", "A label such as V1 counts that element's sites, in the structure's order.", "In our tests on oxides, the gap in r²SCAN with a U missed measured ones by 0.5 eV on average, and was about as often too wide as too narrow."], "caution": "Some of these results are doubtful; see the notes after them.", "values": {"magnetic_order": "ferromagnetic", "kind_of_order_is_decided_in_this_method": false, "net_moment_μB_per_formula_unit": 6.0, "magnetisation_T": 0.29, "site_moments_μB": {"Ni": 1.7, "Fe": 3.43, "V1": 0.05, "V2": 0.06}, "list_of_orders": [{"order": "parallel spins", "energy_meV_per_magnetic_atom": 0}, {"order": "spins opposed in none of the Fe–Ni pairs at 3.26 Å and half at 5.63 Å", "energy_meV_per_magnetic_atom": 0.2}, {"order": "spins opposed in none of the Fe–Ni pairs at 3.26 Å and all at 5.63 Å", "energy_meV_per_magnetic_atom": 0.5}, {"order": "spins opposed in half of the Fe–Ni pairs at 3.26 Å and half at 5.63 Å", "energy_meV_per_magnetic_atom": 0.8}, {"order": "Fe opposed to Ni (spins opposed in all of the Fe–Ni pairs at 3.26 Å and all at 5.63 Å)", "energy_meV_per_magnetic_atom": 1.8}]}, "structure": {"cell": {"a": 9.927, "b": 8.966, "c": 5.78, "beta": 110.76}, "sites": [["Ni", "2a", 0, -0.0004, 0], ["Fe", "2b", 0, 0.1682, 0.5], ["V", "4c", 0.2022, 0.6761, 0.9904], ["V", "4c", 0.2038, 0.4942, 0.4945], ["O", "4c", 0.1143, 0.0039, 0.3844], ["O", "4c", 0.1168, 0.1648, 0.9008], ["O", "4c", 0.1368, 0.5935, 0.6939], ["O", "4c", 0.141, 0.5755, 0.1974], ["O", "4c", 0.1458, 0.8497, 0.9731], ["O", "4c", 0.1467, 0.3208, 0.4738]], "relaxed_in": "r²SCAN+U (U = 2.4 eV on Ni, 2.5 eV on Fe and 1 eV on V)", "starting_structure": "a calculated one from the Materials Project"}, "ground_state": {"method": "r²SCAN+U", "program": "dft", "energy_above_hull_meV_per_atom": 15}, "notes_on_the_results": {"notes": ["By their coarse meshes of k-points, the list's energies can be several meV off.", "The magnetic order is undecided, since the lowest states are too close to rank with confidence. One of them has opposed spins and no net moment, and the values are for another.", "This is the lowest state found from 11 collinear starts. The list's distances and energies, per Ni or Fe atom, are from rougher runs with fewer k-points, on the structure relaxed from parallel spins. With the full k-points, and relaxed only where that promised a gain, the best other state lies 0.2 meV per Ni or Fe atom higher. The gap depends on the order: in r²SCAN+U and on the same k-points, another state, with opposed spins and no net moment, has a gap that is 0.06 eV wider. The list leaves out further states, from +0.9 up.", "The electrons with a U may settle in several states, and this is the lowest that a search found in this cell."]}}